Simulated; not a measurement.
{"title": "Electromigration: the electrons' wind on dissolved Ru as it jumps into a vacancy of Al", "method": "Plane-wave PAW DFT, at 570 eV with a Fermi–Dirac smearing of 0.1 eV and no spin–orbit coupling, in a cell of 64 sites at the cold lattice. r²SCAN relaxed this named jump's ends, from shaken starts, and its path, by a nudged elastic band of five images, and searched its start and top for lower electronic states. Other routes through the crystal weren't searched here. On a spline through that band, and with no further relaxation, 13 images (half of them by symmetry) gave self-consistent Hamiltonians on 5×5×5 k-points, which the program projected on s, p and d orbitals on 2×2×2. The highest energy is that of a parabola through the top three. The wind is from our own script, and not from that program. It sets each Hamiltonian into the infinite crystal, solves for the scattered waves at the Fermi level (broadened by 0.06 eV) to all orders, fills them as a current would with one relaxation time for all, and sums their work on the atom and its yielding neighbours. Between images it interpolates the Hamiltonians by a cubic, and takes more points of that wherever the force peaks. PBEsol, RPBE and LAK take the same path, scaled to each one's own volume of the crystal, and start from the same spin state. This is a jump in the bulk, whereas atoms in a thin line mostly move along its boundaries and faces. LAK's energies aren't given.", "our tests": "From cells of 64 sites to ones of 108 or 125, r²SCAN's K changed by 1 to 11% for the own atoms of Al, Cu and Mo, by 9 µΩ·cm (over half of a value near zero) for Rh's, and by 40% for Ni in NiAl. From about 100 sites to twice as many, it changed by 7% for that jump and by 4% for one of Al in CuAl2. Twice as many images changed it by 2% or less for Mn in Cu and Nb in Al3Nb, by 3 and 12 µΩ·cm (17% and nearly all, of values near zero) for Ir in IrAl and Rh in RhSi, and by 6 to 48% for Co in Cu, Rh, Ir, W and Co2Si, whose electronic state seems to switch on the way. A band of 11 images changed it by at most 5% in five crooked jumps, and twice the broadening raised Mo's by 11%. On unrelaxed jumps in PBEsol, a rough second route through the program's own linear response gave the force at the top within about 15% in Cu and Al and 35% in Mo. The single relaxation time is untested, and matters most where electrons and holes nearly cancel.", "lab check": "This method missed its lab check. Against 14 firmly measured effective charges times resistivities, nearly all in noble or simple metals, the main method had the wrong sign in 1 (sodium, whose cold cell distorted), and erred by a factor of 1.7 on average, with a wrong sign counted as tenfold. Against 14 less certain ones it had the wrong sign in 4, and the factor was 3.3. In transition metals its sign was wrong in 3 of 4. Most measurements include the direct force, and laboratories differ severalfold. We found none for Ru, Mo, Rh, Ir, W or a compound.", "host": {"formula": "Al", "structure": "fcc", "space group": "Fm-3m (225)", "a, b and c in r²SCAN, Å": [3.995, 3.995, 3.995]}, "jump": {"sites": "from the Al site to another", "length, Å": 2.83, "in units of a, b and c": [0.0, 0.5, 0.5], "its path, in r²SCAN": "The path bends 0.6 Å off the straight line."}, "result": {"about": "K is the current's work over the whole jump, divided by the jump's length, the charge e and the current density. It's negative where the atom is pushed along the electrons' flow, towards the anode, and K over the metal's resistivity is the wind's part of this jump's effective charge Z*. The field's direct force isn't in it. An element's measured Z* combines all the jumps that carry it through the crystal, and a solute's also has the flow of vacancies around it.", "the wind's coefficient K, in µΩ·cm, for a current along the jump": {"r²SCAN": -882, "PBEsol": -910, "RPBE": -923, "LAK": -884}, "K with the Fermi level 0.05 eV lower and higher, in r²SCAN": [-916, -863], "direction": "As calculated, with the current along the jump, the wind pushes it along the electrons' flow in each method, and their range is 5% of their mean.", "the size of its mean force at 10 MA/cm², in r²SCAN, eV/µm": 0.88, "the highest energy over the start, with no current, eV": {"r²SCAN": 1.93, "PBEsol": 1.75, "RPBE": 1.6}, "rates": {"about": "The common logarithm of (kT/h) exp(−E/kT), per second, for this jump once the vacancy is there, with the highest energy as E. The prefactor is assumed, so it may be a power of ten or two off. In our tests, larger cells changed such barriers by up to 7%, or by up to about 2.5 powers of ten at 105 °C.", "105 °C": {"r²SCAN": -12.8, "PBEsol": -10.4, "RPBE": -8.4}, "400 °C": {"r²SCAN": -1.3, "PBEsol": 0.0, "RPBE": 1.2}}}, "along the path, in r²SCAN": {"the atom's progress along the jump at each image, Å": [-0.16, 0.01, 0.22, 0.49, 0.8, 1.1, 1.41, 1.72, 2.03, 2.34, 2.61, 2.81, 2.98], "energy at each image, eV": [0.0, 0.15, 0.53, 1.0, 1.4, 1.76, 1.93, 1.76, 1.4, 1.0, 0.53, 0.15, 0.0], "K in each stretch between images, µΩ·cm": [-725, -758, -785, -780, -808, -868, -866, -806, -780, -783, -761, -725], "its nearest atoms in r²SCAN, Å": {"at the start": ["1 Al at 2.64", "1 Al at 2.69", "3 Al at 2.70", "1 Al at 2.74", "3 Al at 2.75", "2 Al at 2.77"], "at the top": ["2 Al at 2.41", "2 Al at 2.52", "2 Al at 2.64"]}, "the whole defect's resistivity, µΩ·cm per at.%": {"by our script, with Ziman's formula, along the jump": {"at the start": 7.24, "at the middle image": 7.83}, "at the start, as a mean over directions": {"by that formula": 7.68, "by the program's own solver, in r²SCAN": 7.05}}}, "series": ["The electrons' wind on dissolved Ru in conductors for wiring", "The electrons' wind on atoms that jump 2.83 Å into a vacancy of Al"], "structures, in r²SCAN": {"crystal": {"primitive vectors, Å": [[0.0, 1.9977, 1.9977], [1.9977, 0.0, 1.9977], [1.9977, 1.9977, 0.0]], "atoms, Å": ["Al 0 0 0"], "supercell, in primitive vectors": [[4, 0, 0], [0, 4, 0], [0, 0, 4]]}, "the jump's two sites, Å": [[0.0, 0.0, 0.0], [0.0, 1.9977, 1.9977]], "the atom and its nearest at the start, from its first site": ["Ru -0.002 -0.11 -0.111", "Al 0.002 -1.98 -1.98", "Al -1.956 -1.961 -0.004", "Al 1.957 -1.959 -0.01", "Al -1.961 -0.011 -1.964", "Al 1.956 -0.005 -1.963", "Al -1.822 1.934 0.057", "Al 1.825 1.94 0.051", "Al -1.825 0.052 1.943", "Al 1.828 0.056 1.939", "Al 0 1.935 -1.98", "Al 0 -1.98 1.936", "Al -0.004 -4.03 -0.003", "Al 0.001 -0.004 -4.033", "Al -3.991 0.008 0.009", "Al 3.995 0.007 0.007", "Al 0.005 4.017 0.019", "Al -0.001 0.022 4.02"], "the atom and its nearest at the top, from its first site": ["Ru 0.002 1.443 0.558", "Al 2.232 2.08 -0.08", "Al -2.233 2.07 -0.078", "Al 0.001 1.947 -1.908", "Al 0.004 3.906 0.048", "Al 1.889 0.136 1.861", "Al -1.887 0.132 1.865", "Al -1.961 3.924 2.011", "Al 1.967 -0.01 -1.931", "Al 1.973 3.934 2.009", "Al -1.977 -0.016 -1.943", "Al -0.006 -1.923 1.93", "Al -0.003 0.066 3.922", "Al -1.962 2.011 3.957", "Al 1.964 -1.957 -0.013", "Al -1.963 -1.958 -0.016", "Al 1.972 2.015 3.962", "Al 2.029 4.043 -2.04", "Al -2.033 4.039 -2.046", "Al 0 3.997 3.986", "Al 0.001 -1.987 -1.996"]}, "run_times": ["r²SCAN relaxation of the perfect crystal (1 atoms): 3 s on 8 vCPUs (AMD EPYC).", "r²SCAN relaxations and nudged elastic band in the DFT code (63 atoms): 709 s on 16 vCPUs (Intel Xeon).", "r²SCAN single points along a jump, with their models in local orbitals, in the DFT code (63 atoms): 900 s on 16 vCPUs (Intel Xeon).", "PBEsol stresses of the perfect crystal, for its volume, in the DFT code (1 atoms): 5 s on 8 vCPUs (AMD EPYC).", "PBEsol single points along a jump, with their models in local orbitals, in the DFT code (63 atoms): 507 s on 16 vCPUs (AMD EPYC).", "RPBE stresses of the perfect crystal, for its volume, in the DFT code (1 atoms): 6 s on 8 vCPUs (AMD EPYC).", "RPBE single points along a jump, with their models in local orbitals, in the DFT code (63 atoms): 818 s on 16 vCPUs (Intel Xeon 6975P-C).", "LAK stresses of the perfect crystal, for its volume, in the DFT code (1 atoms): 6 s on 8 vCPUs (AMD EPYC).", "LAK single points along a jump, with their models in local orbitals, in the DFT code (63 atoms): 519 s on 16 vCPUs (AMD EPYC).", "r²SCAN residual resistivity in the DFT code (63 atoms): 188 s on 16 vCPUs (Intel Xeon)."]}